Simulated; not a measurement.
{"formula": "Sc2Zr2O7", "space_group": "C2/m", "property": "lattice thermal conductivity", "of": {"temperature_K": 300}, "method": {"name": "harmonic phonons by finite displacements in r²SCAN", "program": "Our DFT code for the forces and phonopy 4.13 for the interpolation, with our own scripts for the force constants and sums", "known_error": "In our tests of r²SCAN, 11 of 136 crystals with a measured structure had an imaginary mode, and in 7 crystals whose lowest mode was at 20i to 73i cm⁻¹, VASP's lay within 9 cm⁻¹ of it."}, "notes": ["Wavevectors q are in the reciprocal axes of the conventional cell.", "The remaining notes are on the crystal's structure and ground state.", "The gap in r²SCAN is typically 20 to 30% too narrow, by our tests."], "caution": "Some of these results are doubtful; see the notes after them.", "values": {"conductivity_W_per_m_K": null}, "structure": {"cell": {"a": 6.707, "b": 8.922, "c": 5.479, "beta": 100.57}, "sites": [["Sc", "4g", 0, 0.3113, 0], ["Zr", "4i", 0.2578, 0, 0.3969], ["O", "2c", 0, 0, 0.5], ["O", "4i", 0.4442, 0, 0.7438], ["O", "8j", 0.2284, 0.1846, 0.1953]], "relaxed_in": "r²SCAN", "starting_structure": "a calculated one from the Alexandria database"}, "ground_state": {"method": "r²SCAN", "program": "our DFT code", "energy_above_hull_meV_per_atom": 178, "magnetic_order": "none"}, "notes_on_the_results": {"notes": ["No conductivity was calculated, since the Boltzmann equation needs every phonon to be real.", "There are imaginary modes at 5 of the 6 wavevectors that were calculated. The lowest calculated mode is 51i cm⁻¹ at q = (0, 0, 1/2). It has 93% of its kinetic energy on O. O moves furthest. So the crystal would distort at 0 K, unless zero-point motion prevents it. Heat can make such a structure stable, which harmonic phonons can't show."]}, "run_times": {"this_property": ["Our DFT code, r²SCAN single point, 90 runs: from 11 s (11 atoms, 64 k-points) to 33 s (22 atoms, 32 k-points) on 4 vCPUs (AMD EPYC), summing to 36 min.", "Our DFT code, r²SCAN DFPT permittivity and Born charges with their ground state (11 atoms, 64 k-points, further k-points of its own for the field's response): 9 s on 16 vCPUs (AMD EPYC).", "phonopy, phonon spectrum and thermal properties from given force constants (11 atoms): 11 s on 4 vCPUs (Intel Xeon).", "phonopy, phonon density of states from given force constants (11 atoms): 4 s on 4 vCPUs (Intel Xeon).", "Together these used 2.5 vCPU-hours."]}}